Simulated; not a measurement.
{"formula": "ScNi2Ga", "space_group": "P6_3/mmc", "property": "plasma frequency and Fermi velocity", "method": {"name": "r²SCAN", "program": "The DFT code and BoltzTraP2 26.3.1", "known_error": "In our tests on 28 metals, its plasma frequencies missed the measured ones by 13% in the median and were mostly too high, most of all in the magnets Fe and FeSn, at 1.7 and 2.6 times the measured."}, "notes": ["BoltzTraP2 interpolated the bands from 150 irreducible k-points. The sums over the Fermi surface are at 300 K, without spin–orbit coupling. The plasma frequency is Drude's, unscreened. All electrons are taken to have one mean free path λ, which isn't calculated. Correlations that make electrons heavier are left out."], "values": {"plasma_frequency_eV": 4.85, "rms_fermi_velocity_1e5_m_per_s": 4.19, "resistivity_times_mean_free_path_1e-16_ohm_m2": 9.42, "lowest_plasma_frequency_eV": 3.98, "highest_plasma_frequency_eV": 5.24, "resistivity_times_mean_free_path_along_best_axis_1e-16_ohm_m2": 8.18, "resistivity_times_mean_free_path_along_worst_axis_1e-16_ohm_m2": 13.5}, "structure": {"cell": {"a": 4.047, "c": 8.042}, "sites": [["Sc", "2c", "1/3", "2/3", 0.25], ["Ni", "4f", "1/3", "2/3", 0.58], ["Ga", "2a", 0, 0, 0]], "relaxed_in": "r²SCAN", "starting_structure": "a calculated one from the Open Quantum Materials Database"}, "ground_state": {"method": "r²SCAN", "program": "dft", "energy_above_hull_meV_per_atom": 19, "magnetic_order": "none"}, "notes_on_the_results": {"notes": ["The plasma frequency is 5.24 eV in the ab plane and 3.98 along c, with a root mean square of 4.85. On their own k-mesh, these sums have 0.73 states per eV and atom at the Fermi level.", "The resistivity times λ is 8.18 × 10⁻¹⁶ Ω m² in the ab plane and 13.5 along c, with a harmonic mean of 9.42."]}, "run_times": {"this_property": ["r²SCAN single point with band energies, 2 runs (8 atoms, 500 k-points): 9 s (bands at 76 k-points) and 12 s (bands at 150 k-points) on 4 vCPUs (AMD EPYC).", "r²SCAN single point with band energies (8 atoms, 500 k-points, bands at 320 k-points): 12 s on 16 vCPUs (AMD EPYC).", "BoltzTraP2, band interpolation and Boltzmann transport, 2 runs (8 atoms, 5 bands): 6 s (76 irreducible k-points) and 6 s (150 irreducible k-points) on 4 vCPUs (AMD EPYC).", "Together these used 5.4 vCPU-minutes."]}}